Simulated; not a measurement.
{"formula": "Zn2SeS", "space_group": "P-4m2", "property": "Seebeck coefficient against doping and temperature", "of": {"carriers": "electrons"}, "method": {"name": "Boltzmann equation at a constant relaxation time, on HSE06's bands with spin–orbit coupling, as our own script fitted them to its levels and r²SCAN's", "program": "The DFT code and BoltzTraP2 26.3.1"}, "notes": ["BoltzTraP2 interpolated the bands from 179 k-points that symmetry leaves distinct, and misses further points near the edges by about 1 meV.", "Each mass is that of one parabolic band with as many electrons and the same conductivity or Seebeck coefficient.", "The values without an axis are for grains of all orientations side by side.", "While one sign of carrier conducts, the coefficient depends on how the relaxation time changes with energy, and not on its length. The second set of values has scattering in proportion to the density of states, which in doped crystals missed measurements by more, nearly always falling short, and sometimes had the wrong sign.", "The highest power factor is sought among the dopings of 10¹⁷ to 10²¹ per cm³ that give the coefficient the carriers' own sign, and leave the Fermi level within 0.5 eV of the gap.", "Doping only moves the Fermi level in the static crystal's bands, which is crude at 10²¹ per cm³. Phonon drag and polarons are left out, and whether the crystal can be so doped or so heated isn't calculated.", "The remaining notes are on the crystal's structure and ground state.", "The gap in r²SCAN is typically 20 to 30% too narrow, by our tests."], "caution": "Some of these results are doubtful; see the notes after them.", "structure": {"cell": {"a": 3.909, "c": 5.527}, "sites": [["Zn", "2g", 0, 0.5, 0.2629], ["Se", "1a", 0, 0, 0], ["S", "1c", 0.5, 0.5, 0.5]], "relaxed_in": "r²SCAN", "starting_structure": "a calculated one from the Materials Project"}, "values": {"net_doping_per_cm3": [1e+18, 1e+19, 1e+20, 1e+21], "seebeck_coefficient_microvolt_per_K": {"300 K": [-269, -104, -27, null], "600 K": [-359, -175, -54, null], "900 K": [-414, -224, -79, null]}, "seebeck_coefficient_with_scattering_by_density_of_states_microvolt_per_K": {"300 K": [-220, -69, -10, null], "600 K": [-306, -127, -22, null], "900 K": [-358, -170, -36, null]}, "seebeck_coefficient_by_axis_microvolt_per_K": {"a": {"300 K": [-269, -104, -27, null], "600 K": [-359, -175, -54, null], "900 K": [-414, -224, -79, null]}, "c": {"300 K": [-269, -104, -27, null], "600 K": [-359, -175, -54, null], "900 K": [-414, -224, -79, null]}}, "conductivity_over_relaxation_time_1e18_per_ohm_m_s": {"300 K": [0.16, 1.5, 12, null], "600 K": [0.15, 1.4, 12, null], "900 K": [0.14, 1.4, 11, null]}, "conductivity_over_relaxation_time_by_axis_1e18_per_ohm_m_s": {"a": {"300 K": [0.16, 1.5, 12, null], "600 K": [0.15, 1.4, 12, null], "900 K": [0.14, 1.4, 11, null]}, "c": {"300 K": [0.16, 1.5, 12, null], "600 K": [0.15, 1.5, 12, null], "900 K": [0.14, 1.4, 12, null]}}, "fermi_level_above_the_conduction_band_bottom_eV": {"300 K": [-0.01, 0.09, 0.39, null], "600 K": [-0.08, 0.06, 0.38, null], "900 K": [-0.18, 0.02, 0.37, null]}, "conductivity_mass_in_electron_masses": {"300 K": [0.18, 0.19, 0.24, null], "600 K": [0.19, 0.2, 0.24, null], "900 K": [0.2, 0.21, 0.25, null]}, "seebeck_mass_in_electron_masses": {"300 K": [0.17, 0.17, 0.19, null], "600 K": [0.18, 0.18, 0.2, null], "900 K": [0.18, 0.18, 0.2, null]}, "highest_power_factor_over_relaxation_time_1e10_W_per_m_K2_s": {"300 K": 1.7, "600 K": 4.6, "900 K": 8.2}, "doping_at_that_power_factor_per_cm3": {"300 K": 6e+18, "600 K": 2e+19, "900 K": 3e+19}, "seebeck_coefficient_at_that_power_factor_microvolt_per_K": {"300 K": -131, "600 K": -135, "900 K": -136}, "gap_of_these_bands_eV": 2.66}, "ground_state": {"method": "r²SCAN", "program": "dft", "energy_above_hull_meV_per_atom": 10, "magnetic_order": "none"}, "notes_on_the_results": {"notes": ["The bands are r²SCAN's, corrected by a fit to HSE06's own levels at 63 k-points. Near the edges the fit misses a point that is left out of it by about 1 meV, on average.", "The bands have a gap of 2.66 eV, against a gap of 2.08 eV in r²SCAN with spin–orbit coupling.", "Within 0.3 eV of their bottom, the conduction bands have minima at Γ (one valley).", "A null Seebeck coefficient at one doping is where the Fermi level would lie over 0.5 eV beyond the gap, which wasn't calculated."], "on_the_method": {"known_error": "In our only tests with gaps over 1 eV in r²SCAN, on three oxides and TiCoSb, whose gaps reach 2.2 eV, it fell short of all 14 measured coefficients, typically by a third."}}, "run_times": {"this_property": ["r²SCAN+SOC single point with band energies, 6 runs (4 atoms, 96 k-points): from 8 s (bands at 3 k-points) to 22 s (bands at 86 k-points) on 4 vCPUs (AMD EPYC), summing to 90 s.", "Gaussian-process model of a hybrid's correction to the bands, 3 runs: 2 s each on 4 vCPUs (AMD EPYC), summing to 6 s.", "HSE06+SOC single point with band energies, 2 runs (4 atoms, 64 k-points, light settings): 44 s (bands at 28 k-points) and 46 s (bands at 20 k-points) on 16 vCPUs (AMD EPYC).", "BoltzTraP2, band interpolation and Boltzmann transport (4 atoms, 8 bands, 179 irreducible k-points): 20 s on 4 vCPUs (AMD EPYC).", "BoltzTraP2, band interpolation and search for valleys (4 atoms, 8 bands, 179 irreducible k-points): 24 s on 4 vCPUs (AMD EPYC).", "Together these used 33 vCPU-minutes."]}}